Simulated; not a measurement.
{"fragment": "H", "formula": "H", "covered_by": "O*, 9 in the cell, or 7.7 a nm²", "face": "CoSi(100)", "about": "Part of a network of reactions for the thermal atomic layer deposition of CoSi on itself. The slab was cut from the crystal at rev-vdW-DF2's lattice (a = 4.419 Å), and is 7.5 Å thick, with its lowest 50% of atoms held and Co and Si outermost. In rev-vdW-DF2 it had the lowest surface energy, by only 1 to 3%, of 29 endings of 6 low-index faces that aren't polar, each in its smallest cell, at chemical potentials midway between those of the film's equilibria with its two neighbouring solids. In rev-vdW-DF2's tests of this slab with Cl, CO and an adatom, a finer k-mesh than the energies' moved an energy of adsorption by up to 0.008 eV (0.5%), a wider cell (where the site was the same) by 0.005 eV (0.3%), and more held layers by 0.01 eV (0.7%), where the percentages are of those energies' mean size. The clean slab has no moment in rev-vdW-DF2, but r²SCAN+rVV10 has a magnetic state that is 20 meV an atom lower, which isn't used.", "method": "Plane-wave PAW DFT in our DFT code. rev-vdW-DF2 made the structures and vibrations, from starts that learned potentials proposed, and r²SCAN+rVV10, optB88-vdW and RPBE are single points on those structures. optB88-vdW is close kin to rev-vdW-DF2, so their agreement shows little. RPBE has no dispersion, so it binds large fragments too weakly, to the slab and to each other. A star marks what is adsorbed. Energies are electronic, with no zero-point energy unless they say so. PET-MAD ran with D3 dispersion. The slab is Co48Si48, with its lowest 48 atoms held, in a cell of 1.17 nm² by 22.5 Å, with a dipole correction. Its k-mesh is 2×2 shifted for structures and 3×3 for energies, which are extrapolated from a Gaussian smearing of 0.2 eV. Each energy had a search for lower electronic states. rev-vdW-DF2's also tested for a magnet, and the other methods have spin only where it found one. In a bond or a structure the slab's atoms are marked (s) and the layer's (l), and z is from the slab's highest atom under the layer alone. Atoms count as bonded within 1.22 times the sum of their covalent radii plus 0.1 Å, and hollows of different stacking aren't told apart. Wavenumbers are with the slab held still, so by the reduced mass the stretch of a bond to one of its atoms is too low, by up to about half where that atom is much the lighter. The layer is held still too, so the stretch of a heavy atom's bond to one of its light atoms can be several times too low. The layer's copies are spectators, and whatever the equation names is added to them. Every structure has that same count, which stay whole on the slab but are arranged anew, and its energy is taken against the layer alone, as its own search arranged it, which needn't be the lowest way. What is added can squeeze the spectators into the rest of a small cell, which can cost more than on a wide face at this coverage. Only a metal atom that is added, bare or in a complex, may bond to spectators, and not if one of its ligands is their like. Any other bond to one counts as another species, and so as another step. Whether such a layer would form, or last at a process's temperature, isn't tested here.", "the_layer_alone_in_rev-vdW-DF2": {"copies_by_their_bonds": {"O to 1 Co and 2 Si": 6, "O to 2 Co and 1 Si": 2, "O to 1 Co and 1 Si": 1}}, "known_errors": ["Against 9 binding energies of H, O and small molecules on Ru, Rh and Ir, derived from measurements, the mean absolute error was 0.33 eV (29% of the mean size) in rev-vdW-DF2, 0.49 (43%) in r²SCAN+rVV10, 0.33 (29%) in optB88-vdW and 0.29 (25%) in RPBE. In rev-vdW-DF2, all of them were too strong. RPBE's error is mostly that of NH₃ and two alkanes, which it binds too weakly or not at all. In rev-vdW-DF2, 7 differences between them of over 0.2 eV (0.61 on average) were 25% off, and 100% had the right sign. So rev-vdW-DF2 missed our pass mark (0.2 eV and 25%, with differences under 50% off and 85% right in sign). Trends between faces are barely tested. No measured case had a halogen, a precursor or a large ligand, or was on Mo or a compound.", "That check is of clean faces. Among spectators only two values were checked, water's binding among O on Ru and CO's barrier to burning among O on Rh (with 0.44 of a layer, against the measured 0.5), and the mean absolute error was 0.18 eV (20% of the mean size) in rev-vdW-DF2, 0.33 (37%) in r²SCAN+rVV10, 0.18 (21%) in optB88-vdW and 0.27 (30%) in RPBE. These are too few for a pass.", "A lower arrangement may exist. A fragment that is no step's reactant has seldom had such a start.", "Of 161 random states and tops on covered faces, a search twice as long from another seed found one lower by over 0.1 eV for 29 (18%), by 1.12 eV at most, and only a higher one for 25. It found one for 1 of the 2 that had none.", "In 14 random cases with no spin in the narrower cells, VASP's r²SCAN+rVV10 gave the saddles' heights over their two ends within 0.008 eV of this program's on average (1.0% of their mean size), and 0.04 eV at worst."], "search": "The learned potential PET-MAD relaxed 56 starts, and then 48 changes to the lowest. Another learned potential relaxed the lowest again. DFT relaxed 5 of the proposed structures.", "reaction": "0.5 H2(g) → H*", "its_energy_eV": {"clean": {"rev-vdW-DF2": -0.22, "r²SCAN+rVV10": -0.29, "optB88-vdW": -0.19, "RPBE": -0.12}}, "in_rev-vdW-DF2": {"bonded": "H to 1 Co and 1 Si", "bonded_on_the_clean_face": "H to 1 Co and 1 Si", "bonds_to_the_slab_Å": {"H1–Co(s)": [1.58], "H1–Si(s)": [1.79]}, "bader_charge_e": -0.34, "work_function_eV": {"the_layer_alone": 5.25, "with_it": 5.27}, "wavenumbers_cm-1": "558 755 1653", "moment_of_the_cell_μB": {"the_layer_alone": 0.71, "with_it": 0}, "to_the_nearest_spectators_Å": ["H1–O(l) 2.44", "H1–O(l) 2.98", "H1–O(l) 3.65"], "structure_Å": "H1 0.00 0.00 1.16; Si(s) 1.23 0.87 0.19; Co(s) -0.35 -0.48 -0.30; O(l) 0.30 2.28 0.33; O(l) 2.65 1.35 0.98; O(l) -0.01 -3.63 0.78"}, "doubts": ["Some of these results are doubtful; see the notes after them."], "notes_on_the_results": {"doubts": ["H*, with the layer, moves an atom of the slab by about 1.72 Å, so it doesn't simply lie on the face as that was cut.", "In rev-vdW-DF2 2 of 5 starts of H* didn't stay as they were. The lowest of those moved an atom of the surface by 1.8 Å, 0.32 eV below the given state, which may be short-lived.", "The layer alone has a moment, but r²SCAN+rVV10 would make the whole slab a magnet. So that method ran without spin, and its energy includes rev-vdW-DF2's change with spin, of -0.02 eV."]}, "run_times": ["a search for a fragment's layers with the learned potential PET-MAD (124 atoms): 7,190 s on 16 vCPUs (AMD EPYC).", "anneals by molecular dynamics, and relaxations with a learned potential, and not DFT (105 atoms): 126 s on one shared H100.", "relaxations with a learned potential, and not DFT, 2 runs (105 to 106 atoms): 1 s each on one shared H100.", "rev-vdW-DF2 relaxation of a slab in our DFT code, 10 runs (105 to 106 atoms): 70 to 228 s each on 16 vCPUs (AMD EPYC, Intel Xeon).", "rev-vdW-DF2 single point on a slab in our DFT code, with a search for lower electronic states, 7 runs (105 to 106 atoms): 34 to 1,207 s each on 16 vCPUs (AMD EPYC, Intel Xeon).", "a search for a fragment's poses with the learned potential PET-MAD (97 atoms): 80 s on 16 vCPUs (AMD EPYC).", "a search for a fragment's poses among spectators with the learned potential PET-MAD (106 atoms): 595 s on 16 vCPUs (Intel Xeon).", "r²SCAN+rVV10 single point on a slab in our DFT code, with a search for lower electronic states, 3 runs (105 to 106 atoms): 172 to 566 s each on 16 vCPUs (AMD EPYC, Intel Xeon).", "optB88-vdW single point on a slab in our DFT code, with a search for lower electronic states, 2 runs (105 atoms): 462 to 3,084 s each on 32 vCPUs (AMD EPYC, Intel Xeon).", "RPBE single point on a slab in our DFT code, with a search for lower electronic states, 2 runs (105 atoms): 582 to 1,419 s each on 32 vCPUs (AMD EPYC, Intel Xeon).", "rev-vdW-DF2 force constants of an adsorbate by finite differences in our DFT code (106 atoms): 329 s on 16 vCPUs (Intel Xeon).", "optB88-vdW single point on a slab in our DFT code, with a search for lower electronic states (106 atoms): 63 s on 16 vCPUs (Intel Xeon).", "RPBE single point on a slab in our DFT code, with a search for lower electronic states (106 atoms): 63 s on 16 vCPUs (Intel Xeon)."]}